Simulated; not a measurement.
{"material": "AgMg(110) on ZnTiO₃(0001) (ilmenite structure)", "family": "metal films on ceramics with which they would react", "design": {"metal": "AgMg(110)", "substrate": "ZnTiO3(0001)"}, "interface": "AgMg(110) on ZnTiO₃(0001) (ilmenite structure)", "metal_structure": "caesium chloride", "model": "A clean film on a clean face, at 0 K. It is strained to a common cell with at least six of its atoms to a layer, and never to a smaller one or a multiple of that, even where the two lattices match, so it usually meets the face at many different sites. The work of adhesion is the work to part them, or twice the metal's surface energy if that is less. The contact angle follows from it by the Young–Dupré equation.", "method": "r²SCAN+rVV10 with PAW at 450 eV, in the DFT code. The learned potential PET-MAD searched for the face's reconstruction and the film's placing, and DFT relaxed the lowest that it found, with the ceramic's lower half held and the film's outer layers rigid. There is no dipole correction. Each material's crystal and surface energy, and an insulator's band edges, were calculated once beforehand, and aren't among this design's timed runs.", "check_against_measurements": {"summary": "This method failed its check. On 45 pairs that would react, changes in the work of adhesion were 1.3 J/m² from those of liquid drops, mostly read at second hand, where 0.45 was allowed and predicting none gives 0.94. Under half of the large changes had the right sign. The drops' works were divided by 0.78, for temperature. A real drop lies on the products of its reaction, while this film lies on the unreacted crystal. The angle was not scored, and the height and any barrier are unchecked.", "properties": {}}, "warnings": ["A barrier below about 1 eV may be no barrier at all, since r²SCAN's Fermi level stops near its own conduction edge, which lies up to 0.8 eV below HSE06's.", "There is no Hubbard U, and no spin unless the metal is a magnet, so electrons that pass to the oxide's cations are poorly described.", "The film is perfectly ordered, and none of its elements is let gather at a face. Its contact angle is only formal."], "work_of_adhesion_J_per_m2": 1.68, "work_to_part_J_per_m2": 1.68, "work_to_part_before_sides_relax_J_per_m2": 2.92, "work_to_part_by_PET_MAD_J_per_m2": 1.49, "contact_angle_degrees": 57, "metal_surface_energy_J_per_m2": 1.09, "ceramic_surface_energy_mean_of_both_faces_J_per_m2": 0.95, "first_layer_above_highest_ceramic_atom_angstrom": 1.71, "first_layer_to_nearest_ceramic_atom": {"Ag–Zn": {"least_angstrom": 2.47, "mean_angstrom": 2.63}, "Ag–O": {"least_angstrom": 3.09, "mean_angstrom": 3.37}, "Ag–Ti": {"least_angstrom": 4.13, "mean_angstrom": 4.47}, "Mg–Zn": {"least_angstrom": 2.77, "mean_angstrom": 2.84}, "Mg–O": {"least_angstrom": 2.02, "mean_angstrom": 2.14}, "Mg–Ti": {"least_angstrom": 2.84, "mean_angstrom": 3.23}}, "in_the_top_angstrom_of_a_cell_of_the_bare_face": "1 Zn and 3 O", "area_angstrom2": 88.7, "film_principal_strains": [0.026, -0.0576], "angle_as_laid_between_film_shortest_in_plane_bond_and_face_shortest_repeat_degrees": 7.6, "k_mesh": [3, 3, 1], "electron_barrier_with_HSE06_edges_eV": 0.84, "ceramic_HSE06_gap_on_its_mesh_eV": 4.86, "barrier_range_over_the_middle_atoms_eV": 0.28, "barrier_definition": "The bulk's HSE06 conduction edge, lined up on the electrostatic potential at the slab's middle atoms, less the slab's r²SCAN+rVV10 Fermi level. The range is the span of those atoms' line-ups. That span is between single sites of a thin, relaxed slab, and isn't the mean's error. In 173 test designs the innermost atoms alone moved the mean by at most about 0.25 eV.", "bulk_HSE06_and_r2SCAN_edges_seconds_on_16_CPUs": 42, "crystals": ["ZnTiO₃ is indexed in R-3, with a = 5.060 Å, c = 13.821 Å, as DFT relaxed it. It started from the Materials Project's entry mp-14142, which PET-MAD relaxed first.", "AgMg is indexed in Pm-3m, with a = 3.288 Å, as DFT relaxed it. It started from the Crystallography Open Database's entry 1509456, which PET-MAD relaxed first."], "structure_relaxed_by_PET_MAD": {"cell_angstrom": [[0.0, 8.764, 0.0], [-10.119, 0.0, 0.0], [0.0, 0.0, 28.02]], "elements": ["Zn", "Zn", "Zn", "Zn", "O", "O", "O", "O", "O", "O", "O", "O", "O", "O", "O", "O", "Ti", "Ti", "Ti", "Ti", "Ti", "Ti", "Ti", "Ti", "O", "O", "O", "O", "O", "O", "O", "O", "O", "O", "O", "O", "Zn", "Zn", "Zn", "Zn", "Zn", "Zn", "Zn", "Zn", "O", "O", "O", "O", "O", "O", "O", "O", "O", "O", "O", "O", "Ti", "Ti", "Ti", "Ti", "Ti", "Ti", "Ti", "Ti", "O", "O", "O", "O", "O", "O", "O", "O", "O", "O", "O", "O", "Zn", "Zn", "Zn", "Zn", "Mg", "Mg", "Mg", "Mg", "Mg", "Mg", "Ag", "Ag", "Ag", "Ag", "Ag", "Ag", "Mg", "Mg", "Mg", "Mg", "Mg", "Mg", "Ag", "Ag", "Ag", "Ag", "Ag", "Ag", "Mg", "Mg", "Mg", "Mg", "Mg", "Mg", "Ag", "Ag", "Ag", "Ag", "Ag", "Ag", "Mg", "Mg", "Mg", "Mg", "Mg", "Mg", "Ag", "Ag", "Ag", "Ag", "Ag", "Ag"], "positions_angstrom": [[-5.059, 0.003, 5.5], [-7.589, 4.385, 5.5], [-10.118, 0.003, 5.5], [-2.529, 4.385, 5.5], [-4.174, 1.63, 5.746], [-6.703, 6.012, 5.746], [-9.233, 1.63, 5.746], [-1.644, 6.012, 5.746], [-4.379, 4.337, 5.747], [-6.908, 8.719, 5.747], [-9.438, 4.337, 5.747], [-1.849, 8.719, 5.747], [-6.621, 2.807, 5.749], [-9.151, 7.189, 5.749], [-1.561, 2.807, 5.749], [-4.091, 7.189, 5.749], [-2.529, 1.464, 6.578], [-5.059, 5.846, 6.578], [-7.589, 1.464, 6.578], [-10.118, 5.846, 6.578], [-5.06, 2.924, 7.065], [-7.59, 7.306, 7.065], [-0.0, 2.924, 7.065], [-2.53, 7.306, 7.065], [-3.387, 2.784, 7.934], [-5.917, 7.166, 7.934], [-8.446, 2.784, 7.934], [-0.857, 7.166, 7.934], [-0.952, 1.545, 7.933], [-3.481, 5.926, 7.933], [-6.011, 1.545, 7.933], [-8.541, 5.926, 7.933], [-3.243, 0.059, 7.935], [-5.773, 4.441, 7.935], [-8.302, 0.059, 7.935], [-0.713, 4.441, 7.935], [-5.06, 0.0, 8.788], [-7.589, 4.382, 8.788], [0.0, 0.0, 8.788], [-2.53, 4.382, 8.788], [-2.561, 1.437, 9.49], [-5.024, 5.836, 9.485], [-7.572, 1.488, 9.461], [-0.052, 5.869, 9.463], [-6.725, 3.072, 10.437], [-9.31, 7.479, 10.369], [-1.739, 3.086, 10.36], [-4.164, 7.455, 10.45], [-4.314, 1.432, 10.524], [-6.871, 5.768, 10.343], [-9.4, 1.405, 10.358], [-1.82, 5.826, 10.478], [-4.154, 4.302, 10.514], [-6.603, 8.689, 10.33], [-9.182, 4.315, 10.333], [-1.606, 8.692, 10.517], [-5.117, 2.907, 11.398], [-7.591, 7.301, 11.094], [-0.044, 2.927, 11.111], [-2.562, 7.306, 11.378], [-5.103, 8.784, 11.724], [-7.663, 4.384, 11.652], [0.008, 8.784, 11.711], [-2.584, 4.406, 11.728], [-6.101, 4.19, 12.748], [-8.437, 8.575, 12.607], [-0.877, 4.204, 12.556], [-3.53, 8.554, 12.808], [-3.532, 3.119, 12.82], [-6.084, 7.363, 12.512], [-8.62, 3.064, 12.571], [-0.888, 7.553, 12.831], [-5.856, 1.472, 12.57], [-8.324, 5.935, 12.504], [-0.675, 1.577, 12.54], [-3.212, 5.888, 12.629], [-2.524, 1.429, 13.351], [-5.036, 5.833, 13.346], [-7.634, 1.429, 13.447], [-0.06, 5.804, 13.384], [-0.416, 8.1, 14.917], [-0.1, 11.76, 13.974], [-3.663, 8.028, 14.851], [-3.708, 12.256, 14.906], [-7.528, 7.219, 13.916], [-6.891, 12.61, 14.648], [-1.865, 10.297, 15.777], [-1.808, 5.637, 15.682], [-5.857, 9.914, 15.618], [-5.533, 6.082, 15.765], [-8.673, 10.539, 15.768], [-9.054, 5.352, 15.665], [-0.178, 9.844, 17.881], [-0.253, 6.052, 17.941], [-3.79, 10.313, 17.773], [-3.705, 5.59, 17.815], [-7.104, 10.113, 18.037], [-7.147, 5.765, 17.945], [-2.253, 7.969, 17.493], [-1.756, 12.331, 17.706], [-5.304, 7.969, 17.812], [-5.633, 12.335, 17.211], [-8.054, 7.917, 16.538], [-8.852, 12.351, 17.904], [-0.327, 7.949, 20.196], [-0.327, 12.33, 20.196], [-3.7, 7.949, 20.196], [-3.7, 12.33, 20.196], [-7.074, 7.949, 20.196], [-7.074, 12.33, 20.196], [-2.014, 10.14, 20.196], [-2.014, 5.758, 20.196], [-5.387, 10.14, 20.196], [-5.387, 5.758, 20.196], [-8.76, 10.14, 20.196], [-8.76, 5.758, 20.196], [-0.327, 10.14, 22.52], [-0.327, 5.758, 22.52], [-3.7, 10.14, 22.52], [-3.7, 5.758, 22.52], [-7.074, 10.14, 22.52], [-7.074, 5.758, 22.52], [-2.014, 7.949, 22.52], [-2.014, 12.33, 22.52], [-5.387, 7.949, 22.52], [-5.387, 12.33, 22.52], [-8.76, 7.949, 22.52], [-8.76, 12.33, 22.52]]}, "structure_relaxed_by_DFT": {"cell_angstrom": [[0.0, 8.764, 0.0], [-10.119, 0.0, 0.0], [0.0, 0.0, 28.02]], "elements": ["Zn", "Zn", "Zn", "Zn", "O", "O", "O", "O", "O", "O", "O", "O", "O", "O", "O", "O", "Ti", "Ti", "Ti", "Ti", "Ti", "Ti", "Ti", "Ti", "O", "O", "O", "O", "O", "O", "O", "O", "O", "O", "O", "O", "Zn", "Zn", "Zn", "Zn", "Zn", "Zn", "Zn", "Zn", "O", "O", "O", "O", "O", "O", "O", "O", "O", "O", "O", "O", "Ti", "Ti", "Ti", "Ti", "Ti", "Ti", "Ti", "Ti", "O", "O", "O", "O", "O", "O", "O", "O", "O", "O", "O", "O", "Zn", "Zn", "Zn", "Zn", "Mg", "Mg", "Mg", "Mg", "Mg", "Mg", "Ag", "Ag", "Ag", "Ag", "Ag", "Ag", "Mg", "Mg", "Mg", "Mg", "Mg", "Mg", "Ag", "Ag", "Ag", "Ag", "Ag", "Ag", "Mg", "Mg", "Mg", "Mg", "Mg", "Mg", "Ag", "Ag", "Ag", "Ag", "Ag", "Ag", "Mg", "Mg", "Mg", "Mg", "Mg", "Mg", "Ag", "Ag", "Ag", "Ag", "Ag", "Ag"], "positions_angstrom": [[-5.059, 0.003, 5.5], [-7.589, 4.385, 5.5], [-10.118, 0.003, 5.5], [-2.529, 4.385, 5.5], [-4.174, 1.63, 5.746], [-6.703, 6.012, 5.746], [-9.233, 1.63, 5.746], [-1.644, 6.012, 5.746], [-4.379, 4.337, 5.747], [-6.908, 8.719, 5.747], [-9.438, 4.337, 5.747], [-1.849, 8.719, 5.747], [-6.621, 2.807, 5.749], [-9.151, 7.189, 5.749], [-1.561, 2.807, 5.749], [-4.091, 7.189, 5.749], [-2.529, 1.464, 6.578], [-5.059, 5.846, 6.578], [-7.589, 1.464, 6.578], [-10.118, 5.846, 6.578], [-5.06, 2.924, 7.065], [-7.59, 7.306, 7.065], [-0.0, 2.924, 7.065], [-2.53, 7.306, 7.065], [-3.387, 2.784, 7.934], [-5.917, 7.166, 7.934], [-8.446, 2.784, 7.934], [-0.857, 7.166, 7.934], [-0.952, 1.545, 7.933], [-3.481, 5.926, 7.933], [-6.011, 1.545, 7.933], [-8.541, 5.926, 7.933], [-3.243, 0.059, 7.935], [-5.773, 4.441, 7.935], [-8.302, 0.059, 7.935], [-0.713, 4.441, 7.935], [-5.06, 0.0, 8.788], [-7.589, 4.382, 8.788], [0.0, 0.0, 8.788], [-2.53, 4.382, 8.788], [-2.559, 1.438, 9.52], [-5.018, 5.845, 9.521], [-7.57, 1.495, 9.495], [-0.055, 5.875, 9.496], [-6.727, 3.101, 10.394], [-9.305, 7.488, 10.349], [-1.732, 3.096, 10.333], [-4.164, 7.48, 10.42], [-4.329, 1.436, 10.473], [-6.875, 5.785, 10.326], [-9.408, 1.412, 10.325], [-1.83, 5.833, 10.441], [-4.141, 4.299, 10.462], [-6.605, 8.686, 10.3], [-9.177, 4.324, 10.295], [-1.592, 8.695, 10.47], [-5.121, 2.91, 11.372], [-7.596, 7.315, 11.096], [-0.028, 2.937, 11.098], [-2.542, 7.311, 11.368], [-5.087, 8.779, 11.708], [-7.658, 4.404, 11.654], [0.002, 8.796, 11.717], [-2.59, 4.404, 11.718], [-6.112, 4.182, 12.733], [-8.442, 8.59, 12.588], [-0.891, 4.215, 12.533], [-3.523, 8.566, 12.78], [-3.554, 3.133, 12.778], [-6.09, 7.39, 12.507], [-8.639, 3.075, 12.522], [-0.924, 7.553, 12.774], [-5.844, 1.482, 12.524], [-8.319, 5.944, 12.501], [-0.674, 1.586, 12.523], [-3.225, 5.896, 12.59], [-2.523, 1.45, 13.346], [-5.038, 5.831, 13.336], [-7.614, 1.462, 13.419], [-0.081, 5.819, 13.396], [-0.452, 8.039, 15.006], [-0.09, 11.788, 13.958], [-3.672, 8.057, 14.848], [-3.738, 12.221, 14.925], [-7.531, 7.242, 13.935], [-6.858, 12.608, 14.71], [-1.839, 10.314, 15.762], [-1.802, 5.579, 15.655], [-5.849, 9.944, 15.599], [-5.496, 6.064, 15.753], [-8.664, 10.532, 15.729], [-9.052, 5.346, 15.65], [-0.162, 9.787, 17.833], [-0.242, 6.073, 17.909], [-3.775, 10.292, 17.754], [-3.693, 5.582, 17.803], [-7.107, 10.114, 18.006], [-7.169, 5.75, 17.883], [-2.273, 7.951, 17.48], [-1.761, 12.316, 17.744], [-5.313, 7.964, 17.783], [-5.593, 12.338, 17.319], [-8.107, 7.927, 16.58], [-8.877, 12.333, 17.864], [-0.331, 7.94, 20.145], [-0.331, 12.322, 20.145], [-3.704, 7.94, 20.145], [-3.704, 12.322, 20.145], [-7.077, 7.94, 20.145], [-7.077, 12.322, 20.145], [-2.018, 10.131, 20.145], [-2.018, 5.749, 20.145], [-5.391, 10.131, 20.145], [-5.391, 5.749, 20.145], [-8.764, 10.131, 20.145], [-8.764, 5.749, 20.145], [-0.331, 10.131, 22.469], [-0.331, 5.749, 22.469], [-3.704, 10.131, 22.469], [-3.704, 5.749, 22.469], [-7.077, 10.131, 22.469], [-7.077, 5.749, 22.469], [-2.018, 7.94, 22.469], [-2.018, 12.322, 22.469], [-5.391, 7.94, 22.469], [-5.391, 12.322, 22.469], [-8.764, 7.94, 22.469], [-8.764, 12.322, 22.469]]}, "notes_on_the_results": {"warnings": ["The ceramic's highest atom, from which the height is taken, is one Zn that stands 0.64 Å higher than the top of the bare face. It needn't have risen alone.", "In every placing that PET-MAD tried, some atom left its layer, so this interface is not abrupt.", "By PET-MAD's energies of known phases, these two would react, by 0.37 eV an atom. This is their contact before any new phase has grown."]}, "run_times": ["search of a film's placings with PET-MAD (128 atoms): 129 s on 16 vCPUs (AMD EPYC).", "r²SCAN+rVV10 relaxation of a slab, 5 runs (48 to 128 atoms): 38 to 817 s each on 16 vCPUs (AMD EPYC, Intel Xeon).", "r²SCAN+rVV10 levels of a slab (128 atoms): 82 s on 16 vCPUs (AMD EPYC)."]}